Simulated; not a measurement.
{"formula": "Sb2Se3", "space_group": "P2_1/m", "property": "a calculation that gave no result", "of": {"calculation": "band gap's change with temperature"}, "method": {"name": "the non-adiabatic theory of Allen, Heine and Cardona, with r²SCAN's electrons and harmonic phonons from displaced atoms in a supercell", "program": "VASP 6.6.1, and our DFT code for the ground state and the response to a field"}, "caution": "Some of these results are doubtful; see the notes after them.", "structure": {"cell": {"a": 6.317, "b": 3.997, "c": 11.278, "beta": 97.17}, "sites": [["Sb", "2e", 0.18, 0.25, 0.1252], ["Sb", "2e", 0.2367, 0.25, 0.4706], ["Se", "2e", 0.5888, 0.25, 0.3703], ["Se", "2e", 0.7721, 0.25, 0.0504], ["Se", "2e", 0.9334, 0.25, 0.7043]], "relaxed_in": "r²SCAN+rVV10", "starting_structure": "a calculated one from the Open Quantum Materials Database"}, "ground_state": {"method": "r²SCAN+rVV10", "program": "our DFT code", "energy_above_hull_meV_per_atom": 43, "magnetic_order": "none"}, "notes_on_the_results": {"notes": ["In r²SCAN it has an imaginary phonon, of 2i meV, away from Γ, so there are no harmonic vibrations to average over. So soft a mode depends on the functional and the meshes, and needn't mean that the crystal distorts. That phonon's wave vector is (0.5, 0, 0), in the reciprocal axes of the cell that is given.", "The vibrations are calculated without rVV10, in the cell that was relaxed with it, so this may come from the calculation and not from the crystal.", "The gap is narrower than any on which the supercell's one wave vector has been tested, so that may screen the vibrations wrongly.", "The remaining notes are on the crystal's structure and ground state.", "The crystal's relaxation moved far from the starting structure.", "The crystal lies 43 meV per atom above another structure of this formula, a measured one (COD 1537807) in space group Pnma, whose strongest bonds, judged by their lengths, form chains.", "In r²SCAN+rVV10, a gap as narrow as this crystal's is often half the real one, or less."]}, "run_times": {"this_calculation": ["Our DFT code, r²SCAN single point (10 atoms, 144 k-points): 13 s on 4 vCPUs (AMD EPYC).", "Our DFT code, r²SCAN DFPT permittivity and Born charges with their ground state (10 atoms, 144 k-points, further k-points of its own for the field's response): 89 s on 16 vCPUs (AMD EPYC).", "The learned potential PET-OMAD, relaxation (10 atoms): 10 s on 4 vCPUs (AMD EPYC).", "The learned potential PET-MAD, relaxation (10 atoms): 16 s on 4 vCPUs (AMD EPYC)."]}}